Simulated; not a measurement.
{"formula": "SrCaRu2O8", "space_group": "P-3m1", "property": "relaxed structure and formation energy", "method": {"name": "r²SCAN", "program": "dft", "known_error": "On oxides and halides in our tests, it missed measured formation enthalpies by 0.07 eV per atom and volumes by 1% on average. Its competing phases and elements may have used any of our builds. Put on one zero, their energies agreed within 0.13 meV per atom in nine of ten, but about one magnetic run in fifty ended in another state."}, "notes": ["A learned potential took the relaxation's first steps, and DFT finished it. No distortion of lower symmetry was looked for, except any that an order of spins or orbitals brings, so the crystal may be unstable against one.", "The hull is built from a list of measured and predicted phases of these elements, in the same method. Most of those were relaxed by a learned potential and then loosely by DFT, which in a few left the potential's cell as it was.", "In our tests the cohesive energies of 22 transition metals missed by 0.4 eV per atom on average, and a compound carries its elements' errors in proportion.", "A label such as O1 counts that element's sites, in the structure's order.", "The formation energy is relative to fcc Sr (ferromagnetic in r²SCAN, unlike the real metal; the moments lower that metal by about 8 meV per Sr atom), fcc Ca, hcp Ru and O₂ molecules.", "Our list of phases has no other structure of this formula, so none was compared.", "Its gap is called direct or indirect in the zone of the magnetic cell, which is twice as large as the crystal's primitive cell and folds its bands.", "The calculation leaves out spin–orbit coupling, which is strong on Ru, and can change or remove the moments, and with them the order and any gap.", "r²SCAN can choose the wrong magnetic order, or give one to a crystal that really has none."], "caution": "Some of these results are doubtful; see the notes after them.", "values": {"formation_energy_eV_per_atom": -1.715, "energy_above_hull_meV_per_atom": 104, "cohesive_energy_eV_per_atom": 4.98, "band_gap_eV": 1.2, "gap_is_direct": false, "least_direct_gap_eV": 1.21, "density_g_per_cm3": 3.59, "volume_Å3_per_atom": 17.66, "magnetic_order": "antiferromagnetic", "kind_of_order_is_decided_in_this_method": true, "net_moment_μB_per_formula_unit": 0.0, "dimensions_of_bonding": 3, "is_polar": false, "nearest_neighbours_Å": {"Ru–O": 1.75, "Ca–O": 2.32, "Sr–O": 2.6}, "neighbours": {"Sr": "12 O (6 at 2.60 and 6 at 3.36 Å) [distorted SrO₁₂ icosahedron]", "Ca": "6 O at 2.32 Å [CaO₆ octahedron, angles 76 to 104°]", "Ru": "4 O (1 at 1.75 and 3 at 1.77 Å) [RuO₄ tetrahedron]", "O1": "1 Ru at 1.75 Å and 3 Sr at 3.36 Å", "O2": "1 Ru at 1.77 Å, 1 Ca at 2.32 Å and 1 Sr at 2.60 Å"}, "shortest_distances_of_other_pairs_Å": {"Sr–Ca": 3.63, "Sr–Ru": 3.67, "Ca–Ru": 3.97}, "lowest_mixture_of_other_formulas": [{"formula": "Ca2Ru2O7", "space_group": "Ima2", "share_of_atoms": 0.367, "formation_energy_eV_per_atom": -1.983, "structure_is_by_analogy": true}, {"formula": "SrRu2O6", "space_group": "P-31m", "share_of_atoms": 0.3, "formation_energy_eV_per_atom": -1.666, "structure_is_from": "the Materials Project"}, {"formula": "Sr3CaRu2O9", "space_group": "P2_1/c", "share_of_atoms": 0.25, "formation_energy_eV_per_atom": -2.361, "structure_is_from": "the Materials Project"}, {"formula": "O2", "space_group": "C2/m", "share_of_atoms": 0.083, "formation_energy_eV_per_atom": -0.028, "structure_is_from": "the Materials Project"}], "energy_above_that_mixture_meV_per_atom": 104}, "structure": {"cell": {"a": 5.808, "c": 7.255}, "sites": [["Sr", "1a", 0, 0, 0], ["Ca", "1b", 0, 0, 0.5], ["Ru", "2d", "1/3", "2/3", 0.2065], ["O", "2d", "1/3", "2/3", 0.9658], ["O", "6i", 0.1643, 0.8357, 0.2762]], "relaxed_in": "r²SCAN", "before_relaxation": {"source": "a calculated one from the Alexandria database", "space_group": "P-3m1", "cell": {"a": 5.901, "c": 7.321}, "sites": [["Sr", "1a", 0, 0, 0], ["Ca", "1b", 0, 0, 0.5], ["Ru", "2d", "1/3", "2/3", 0.2088], ["O", "2d", "1/3", "2/3", 0.9667], ["O", "6i", 0.1639, 0.8361, 0.2767]]}}, "notes_on_the_results": {"notes": ["Through its 12 O, Sr shares faces with 2 Ca, and edges with 6 Sr and 6 Ru. Through its 6 O, Ca shares faces with 2 Sr, and corners with 6 Ru. Through its 4 O, Ru shares edges with 3 Sr, and corners with 3 Ca.", "Without a U, the gap in r²SCAN of a compound with moments on an open d shell can be several times too narrow."]}, "run_times": {"relaxation_and_ground_state": ["The learned potential PET-MAD, first guess at the structure, which DFT may not use (12 atoms): 16 s on 4 vCPUs (AMD EPYC).", "r²SCAN single point, 7 runs: from 7 s (12 atoms, 4×4×4 k-mesh, light settings) to 19 s (12 atoms, 240 k-points, spin-polarised) on 4 vCPUs (AMD EPYC), summing to 82 s.", "r²SCAN single point, 5 runs (24 atoms, spin-polarised): from 7 s (32 k-points, light settings) to 20 s (120 k-points) on 16 vCPUs (AMD EPYC), summing to 52 s.", "r²SCAN relaxation (12 atoms, 4×4×4 k-mesh, spin-polarised, 5 steps): 10 s on 16 vCPUs (AMD EPYC).", "r²SCAN single point with band energies, 3 runs (24 atoms, 120 k-points, spin-polarised): from 22 s (bands at 24 k-points) to 39 s (bands at 73 k-points) on 16 vCPUs (AMD EPYC), summing to 85 s.", "Together these used 46 vCPU-minutes."]}}